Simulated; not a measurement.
{"formula": "Sc2W2C3", "space_group": "C2/m", "property": "optical response and colour of a metal", "method": {"name": "r²SCAN", "program": "dft", "known_error": "In our tests on 21 metals, its reflectance near 633 nm missed the measured one by 4 percentage points in the median, but by 19 to 28 in copper, TiN and AuAl₂, and in an earlier test by 38 in VN."}, "notes": ["The spectrum is that of independent particles, without local fields or spin–orbit coupling. The free electrons' damping isn't calculated, but taken as 0.1 eV. The transitions between bands are smeared by 0.1 eV, and their lifetimes, which would smooth peaks and dips, are left out.", "A reflectance is a flat surface's at normal incidence, and the colour is that of its mirror reflection in daylight. They and ε are means over polarisations. The film is free-standing and has that mean ε, and the sunlight is AM1.5G. The sphere is far smaller than the wavelength, and a value for a range is a mean over photon energy.", "The lowest plasmon is taken as the first energy at which ε₁ rises through zero with an ε₂ under 2, or under 5 if that zero is sharp. The strongest peak of energy loss can lie far higher. Over 8 eV ε₁ often grazes zero, so the plasmon can be many eV wide, and another zero could have counted. Its energy hasn't been tested against measurement."], "caution": "The crystal's structure or ground state is in some doubt; see the notes after the results.", "values": {"unscreened_plasma_energy_of_free_electrons_eV": 2.81, "least_unscreened_plasma_energy_over_polarisations_eV": 2.42, "polarisation_of_plasmon_and_onset": "in the direction in which the crystal conducts best", "lowest_plasmon_eV": 20.25, "interband_onset_eV": null, "reflectance_percent": {"450 nm": 44, "550 nm": 48, "633 nm": 46, "650 nm": 46}, "permittivity_at_633_nm": {"ε1": 6.4, "ε2": 17}, "interband_ε2": {"0.5 eV": 48, "0.75 eV": 36, "1 eV": 28, "1.25 eV": 20, "1.5 eV": 18, "2 eV": 17, "3 eV": 12, "5 eV": 9.0}, "colour_CIELAB": {"L*": 74, "a*": -2, "b*": 3, "C*": 4}, "sunlight_absorbed_by_an_opaque_piece_percent": 50, "daylight_through_a_10_nm_film_percent": 26, "width_of_hyperbolic_range_eV": 0.0, "absorption_of_a_small_sphere_in_water_um2_per_um3": {"400 to 700 nm": 14, "700 to 1350 nm": 6.1}, "mean_interband_ε2_from_800_to_2500_nm": 29}, "structure": {"cell": {"a": 11.106, "b": 3.255, "c": 5.433, "beta": 111.76}, "sites": [["Sc", "4i", 0.3792, 0, 0.6881], ["W", "4i", 0.1426, 0, 0.8529], ["C", "2a", 0, 0, 0], ["C", "4i", 0.2703, 0, 0.255]], "relaxed_in": "r²SCAN", "starting_structure": "a guess, made by putting other elements into a structure that a learned potential had relaxed, and scaling its cell"}, "ground_state": {"method": "r²SCAN", "program": "dft", "energy_above_hull_meV_per_atom": 57, "magnetic_order": "none"}, "notes_on_the_results": {"notes": ["The free electrons' plasma energy is 2.81 eV (3.3 at 30° from a, 2.6 along b and 2.4 at 52° from c). The plasmon is given for light polarised in the direction in which the crystal conducts best. That polarisation's ε₁ first rises through zero at 1.75 eV, but with an ε₂ of 14 that is too damped to count as a plasmon. The lowest zero that is sharp, or has little loss, is the plasmon at 20.25 eV.", "For light polarised in the direction in which the crystal conducts best, the ε₂ of the transitions between bands is already over 1 at 0.3 eV, the lowest energy that is looked at, so no onset is given. A clear window, in which it stays under 1 just above the plasmon, is looked for only where the plasmon lies under 5 eV.", "At 633 nm, by axis, ε is 3.5 + 16i at 4° from a, 4.7 + 20i nearly perpendicular to the ab plane and 11 + 15i along b. Depending on the polarisation, the reflectance runs from 41 to 54%, a contrast of 13 points.", "The absorption of a small sphere of it in water has no strong, clear peak between 0.5 and 5 eV, but rises to 38 μm² per μm³ by 5 eV. The sphere's plasmon needs ε₁ near −3.5 and a small ε₂.", "From 0.35 eV to 1.75 eV, ε₁ is negative for one polarisation and positive for another, and that is the widest of several such stretches. But to count as hyperbolic it has to be larger in size than ε₂ in both, and no such range is 0.05 eV wide. Within that stretch it comes nearest at 0.84 eV, where ε is −14 + 42i at 21° from a and 18 + 32i at 43° from c.", "The remaining notes are on the crystal's structure and ground state.", "The crystal lies 57 meV per atom above another structure of this formula, one from OQMD in space group C2/m too but with its atoms arranged differently."]}, "run_times": {"this_property": ["r²SCAN single point with independent-particle optics (7 atoms, 648 k-points, 324-point k-mesh for the optics, 82 bands, k·p interpolation between the k-points): 1.9 min on 4 vCPUs (Intel Xeon)."]}}